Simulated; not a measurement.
{"formula": "MgAg", "space_group": "Pm-3m", "property": "relaxed structure and ground state", "method": {"name": "vdW-DF3-opt2", "program": "VASP 6.6.1", "in_general": "The crystal is relaxed with density functional theory in VASP, a plane-wave PAW code, using vdW-DF3-opt2, a nonlocal van der Waals functional, with spin. DFT starts from a learned potential's guess (PET-MAD or PET-OMat) where that lies near the starting structure, and from the starting structure too where the guess goes far. A few collinear magnetic orders are tried wherever a moment survives, and the relaxation keeps the starting symmetry unless such an order lowers it. All this is at 0 K, for perfectly ordered crystals, without zero-point energy, spin–orbit coupling or a Hubbard U. VASP gives the energies, forces and stresses, and our own optimiser moves the atoms and the cell, with the stress corrected for the finite cutoff."}, "structure": {"cell": {"a": 3.302}, "sites": [["Mg", "1a", 0, 0, 0], ["Ag", "1b", 0.5, 0.5, 0.5]], "relaxed_in": "vdW-DF3-opt2", "starting_structure": "a measured one from the Crystallography Open Database", "before_relaxation": {"space_group": "Pm-3m", "cell": {"a": 3.311}, "sites": [["Mg", "1a", 0, 0, 0], ["Ag", "1b", 0.5, 0.5, 0.5]]}}, "values": {"volume_Å3_per_atom": 18.0, "density_g_per_cm3": 6.1, "formation_energy_eV_per_atom": -0.252, "band_gap_eV": 0.0, "magnetic_order": "none"}, "measured": ["Measured at an unlisted temperature: a = 3.311 Å (Matsuo et al., Scripta Metallurgica, 1978; COD 1509456). The relaxed volume is 0.8% smaller."], "notes_on_the_results": {"notes": ["Relaxed MgAg: space group Pm-3m, 2 atoms in the primitive cell, 18.00 Å³ per atom, 6.10 g/cm³", "Neighbours: Mg has 8 Ag at 2.86 Å and 6 Mg at 3.30 Å. Ag has 8 Mg at 2.86 Å and 6 Ag at 3.30 Å.", "Formation energy: −0.252 eV per atom, from hcp Mg (space group P6_3/mmc) and fcc Ag (space group Fm-3m).", "Magnetism: no moments. No lower state came from starting with parallel spins.", "Band gap (vdW-DF3-opt2): none, so it is a metal. The density of states at the Fermi level, averaged over about 0.1 eV, is 0.28 per eV per atom."]}, "run_times": {"this_calculation": ["The learned potential PET-MAD, first guess at the structure, which DFT may not use (2 atoms): 14 s on 4 vCPUs (Intel Xeon).", "VASP, vdW-DF3-opt2 single point, 3 runs (2 atoms, light settings): from 12 s (1,024 k-points) to 16 s (1,024 k-points, spin-polarised) on 16 vCPUs, summing to 44 s.", "The learned potential PET-OMat, finite-difference Hessian to precondition DFT's relaxation, 2 runs (2 atoms): 10 s each on 4 vCPUs (Intel Xeon).", "VASP, vdW-DF3-opt2 relaxation, 2 runs (2 atoms, 3 steps): 32 s (1,372 k-points) and 74 s (3,456 k-points) on 16 vCPUs (Intel Xeon).", "VASP, vdW-DF3-opt2 single point with band energies (2 atoms, 1,372 k-points, bands at 118 k-points): 24 s on 16 vCPUs (AMD EPYC).", "Together these used 49 vCPU-minutes."]}}